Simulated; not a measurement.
{"formula": "Y2CO", "space_group": "R-3m", "property": "optical response and colour of a metal", "method": {"name": "r²SCAN", "program": "dft", "known_error": "In our tests on 21 metals, its reflectance near 633 nm missed the measured one by 4 percentage points in the median, but by 19 to 28 in copper, TiN and AuAl₂, and in an earlier test by 38 in VN."}, "notes": ["The spectrum is that of independent particles, without local fields or spin–orbit coupling. The free electrons' damping isn't calculated, but taken as 0.1 eV. The transitions between bands are smeared by 0.1 eV, and their lifetimes, which would smooth peaks and dips, are left out.", "A reflectance is a flat surface's at normal incidence, and the colour is that of its mirror reflection in daylight. They and ε are means over polarisations. The film is free-standing and has that mean ε, and the sunlight is AM1.5G. The sphere is far smaller than the wavelength, and a value for a range is a mean over photon energy."], "caution": "Some of these results are doubtful; see the notes after them.", "values": {"unscreened_plasma_energy_of_free_electrons_eV": null, "polarisation_of_plasmon_and_onset": "none, as they are those of the mean ε", "lowest_plasmon_eV": null, "interband_onset_eV": null, "reflectance_percent": {"450 nm": 27, "550 nm": 29, "633 nm": 29, "650 nm": 29}, "permittivity_at_633_nm": {"ε1": 6.8, "ε2": 6.4}, "interband_ε2": {"0.5 eV": 9.4, "0.75 eV": 8.3, "1 eV": 8.0, "1.25 eV": 7.2, "1.5 eV": 6.6, "2 eV": 6.4, "3 eV": 5.5, "5 eV": 4.7}, "colour_CIELAB": {"L*": 61, "a*": -1, "b*": 3, "C*": 3}, "sunlight_absorbed_by_an_opaque_piece_percent": 70, "daylight_through_a_10_nm_film_percent": 52, "width_of_hyperbolic_range_eV": 0.0, "absorption_of_a_small_sphere_in_water_um2_per_um3": {"400 to 700 nm": 14, "700 to 1350 nm": 5.6}, "mean_interband_ε2_from_800_to_2500_nm": 7.8}, "structure": {"cell": {"a": 3.523, "c": 17.115}, "sites": [["Y", "6c", 0, 0, 0.2529], ["C", "3a", 0, 0, 0], ["O", "3b", 0, 0, 0.5]], "relaxed_in": "r²SCAN", "starting_structure": "a calculated one, made by putting other elements into a structure from the Materials Project or the Crystallography Open Database and relaxing it with the learned potential PET-OMat"}, "ground_state": {"method": "r²SCAN", "program": "dft", "energy_above_hull_meV_per_atom": 8, "magnetic_order": "none"}, "notes_on_the_results": {"notes": ["In this method it is a semimetal, whose few free carriers depend on how the Fermi level is smeared. Their plasma energy comes out about 0.3 eV, which is too rough to count as a value, and the plasmon gets none either.", "Up to 8 eV, the mean ε₂ of the transitions between bands has local peaks of 10 at 0.4 eV and 7.1 at 6.8 eV. It is already over 1 at 0.3 eV, the lowest energy that is looked at, so no onset is given.", "Between 0.5 and 5 eV, a small sphere of it in water absorbs with its most prominent peak at 3.15 eV, where its cross-section for each volume is 23 μm² per μm³ and ε is 2.6 + 4.5i for the polarisation that absorbs most. The sphere's plasmon needs ε₁ near −3.5 and a small ε₂.", "The remaining notes are on the crystal's structure and ground state.", "The crystal lies 8 meV per atom above another structure of this formula, one from Alexandria in space group C2/c.", "The ground state's bands, in r²SCAN, touch or overlap only slightly, and that functional can close a real gap."]}, "run_times": {"this_property": ["r²SCAN single point with independent-particle optics (4 atoms, 864 k-points, 30 empty bands): 21 min on 4 vCPUs (AMD EPYC)."]}}